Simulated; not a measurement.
{"material": "amorphous SiO₂/largely crystalline HfO₂ with an oxide layer of 50% Al and 50% Bi", "family": "dipole layers between amorphous silica and largely crystalline hafnia", "design": {"dopant": "Bi", "codopant": "Al", "share": 50}, "added_cations_1e14_per_cm2": {"Al": 3.63, "Bi": 3.63}, "method": "Learned potentials made this structure. NEP89 quenched the two films, and PET-MAD relaxed them, and then, with every mass set to 25 u, melted the middle of the stack at 5000 K, held it at 3200 K for 4.5 ps, cooled it to 1400 K in 9 ps and then to 100 K, and relaxed it. r²SCAN at 500 eV (PAW, Γ point, dipole correction) then relaxed it for up to 12 steps, towards 0.12 eV/Å. Atoms tagged 0 stayed where the potentials put them, and those tagged 2 moved as one body. The undoped stacks' and crystalline oxides' values were calculated beforehand in the DFT code, with the same PAW files. A threshold shift is the vacuum step of a blank, which is the same stack with a layer of HfO₂, less this stack's.", "check_against_measurements": "This method missed its check: for six elements, differences between mean shifts were 0.32 V off, where 0.25 was allowed and predicting no change gives 0.44. That supports a large change's direction, and not its size. The other quantities are unchecked. Measured with Al alone, in other stacks: +40 mV for each 10¹⁴/cm² (Suarez-Segovia et al., IEEE Electron Device Letters), and +0.12 V for 0.56 nm of its oxide (Zheng et al., IEEE Transactions on Electron Devices, 2022). No measured shift was compared for Bi.", "limits": "There is no silicon channel, gate metal or fixed charge, and the layer was put at the interface by hand. The potentials have no explicit long-range electrostatics. PET-MAD's energies favour large dipoles more than r²SCAN's do, so it probably exaggerates differences between layers. The slab's free faces can set its gap. The melt's height is fixed by an assumed volume for each oxide, which the added thickness mostly repeats.", "note": "This is one small glass. Its step scatters from glass to glass by 0.6 to 1.2 V, depending on the layer, so only the mean of many is a prediction. A state's shares are as the DFT code divides it among the atoms, and another division would give other shares.", "zero_of_the_shifts": "The blank only adds HfO₂ to HfO₂, which should shift nothing, yet its vacuum step lies 0.26 ± 0.05 V from that of the stack with no layer, for an unknown cause. So the zero of these shifts is unsure by about that much, and those from the blank were mostly more negative than the measured ones.", "threshold_shift_of_all_cells_V": {"mean": -0.333, "standard_error": 0.073, "cells": 126, "mean_from_the_stack_with_no_layer": -0.07}, "r2SCAN": {"vacuum_step_hafnia_less_silica_eV": -0.652, "slab_gap_eV": 3.172, "highest_filled_state_shares": {"Si": 0.0, "O": 0.96, "Hf": 0.04, "Bi": 0.0, "Al": 0.0}, "lowest_empty_state_shares": {"Si": 0.03, "O": 0.45, "Hf": 0.05, "Bi": 0.47, "Al": 0.0}, "threshold_shift_V": -0.964, "largest_force_left_eV_per_angstrom": 0.115, "dopants": {"Al": {"effective_coordination_number": 4.11, "oxygen_bond_angstrom": 1.772, "share_of_its_oxygens_on_Si": 0.38, "share_of_its_oxygens_on_Hf": 0.56}, "Bi": {"effective_coordination_number": 3.52, "oxygen_bond_angstrom": 2.214, "share_of_its_oxygens_on_Si": 0.43, "share_of_its_oxygens_on_Hf": 0.5}}, "Si_O_Si_bridges": 41, "oxygens_on_one_Si": 14, "O_O_bonds": 0}, "structure_from_the_learned_potentials": {"cell_angstrom": [10.5, 10.5, 29.0], "elements": "Si O Si O O O O O O Si O O O O Si Si O Si O Si O O O O Si O Si Si O O Si O O Si Si Si O O O Si O Si O O O Si Si Si Si O O O O O O O O O O O Si Si O O Si O O Si O O O O Hf O O O O O O O O O O O Hf Hf Hf O Hf O O O O O Hf Hf O O Hf O Hf O O O Hf O O O O Hf Hf O O Hf O O O O Hf Hf O O Hf Hf O O Hf O O Hf O O O Hf Hf O O O Hf O Hf O Hf O O O O O O Bi Al O O Bi Al Al O O O Bi Bi O O Al", "tags": "11101010110010101110000110000110000010011010110111100110111000100001110011112122211211121222111221212222121122212221211121121112211112211221222211111111111111111111", "positions_angstrom": [[4.093, 9.884, 11.613], [0.208, 0.778, 10.521], [8.586, 7.976, 15.188], [9.895, 1.526, 6.228], [3.58, 5.713, 13.795], [2.95, 8.216, 5.506], [1.928, 9.754, 17.303], [3.954, 6.67, 8.931], [8.425, 4.584, 12.88], [7.854, 0.143, 14.24], [7.539, 0.433, 5.46], [5.524, 9.154, 5.431], [1.472, 7.809, 11.824], [8.316, 4.594, 7.872], [7.182, 9.681, 11.437], [4.426, 3.384, 8.754], [5.683, 10.19, 11.604], [7.224, 4.659, 9.043], [1.945, 2.626, 10.415], [0.412, 2.685, 6.771], [1.203, 8.597, 7.417], [1.874, 0.763, 8.396], [1.94, 2.366, 6.355], [7.367, 6.232, 9.439], [6.716, 6.972, 10.703], [10.326, 4.081, 6.206], [7.068, 9.426, 5.901], [8.041, 10.284, 8.501], [0.317, 2.795, 8.4], [5.716, 8.028, 9.976], [3.287, 2.417, 11.281], [9.375, 7.399, 7.452], [2.1, 6.208, 7.0], [9.219, 7.242, 5.834], [4.06, 9.236, 6.161], [2.875, 1.327, 7.206], [7.446, 9.218, 14.994], [3.12, 4.274, 8.426], [8.546, 5.795, 5.509], [3.422, 4.137, 13.985], [4.305, 8.363, 16.066], [1.636, 7.568, 6.228], [7.552, 8.102, 11.543], [5.764, 4.244, 8.401], [7.448, 3.833, 10.434], [7.096, 4.32, 11.977], [8.265, 1.59, 6.337], [4.34, 8.222, 9.17], [0.676, 6.928, 10.653], [4.496, 2.923, 10.319], [7.758, 10.241, 10.054], [0.289, 7.352, 5.301], [3.415, 0.221, 6.162], [10.018, 6.117, 11.337], [3.539, 9.176, 10.235], [9.588, 9.929, 8.165], [6.312, 5.789, 11.746], [8.084, 10.387, 12.62], [9.266, 0.63, 14.784], [7.849, 1.303, 7.915], [10.303, 8.498, 8.215], [2.657, 5.803, 8.475], [1.563, 6.037, 9.648], [7.112, 9.356, 7.533], [8.732, 4.411, 6.328], [4.313, 8.902, 7.712], [8.168, 8.371, 5.3], [1.01, 1.704, 9.451], [3.905, 8.956, 12.93], [0.022, 8.155, 9.78], [4.19, 2.051, 7.851], [7.878, 3.098, 5.835], [5.32, 10.072, 15.909], [6.156, 2.552, 18.967], [0.638, 0.575, 19.948], [0.819, 8.611, 19.669], [0.705, 4.213, 23.699], [3.372, 8.383, 19.398], [4.206, 4.213, 23.699], [0.706, 9.462, 23.7], [9.458, 1.804, 21.69], [4.098, 5.145, 20.096], [8.322, 8.243, 18.89], [7.706, 9.461, 23.699], [0.35, 1.956, 18.304], [4.024, 7.451, 17.815], [6.026, 0.71, 19.418], [4.207, 9.461, 23.699], [0.46, 10.216, 15.954], [5.957, 9.779, 21.88], [5.955, 1.806, 21.69], [9.457, 9.778, 21.879], [7.849, 0.238, 20.064], [3.382, 0.843, 11.72], [2.363, 10.214, 19.206], [2.456, 8.311, 23.27], [4.203, 7.021, 23.637], [9.61, 5.792, 18.064], [9.457, 3.062, 23.272], [6.238, 3.247, 12.799], [4.207, 5.646, 22.169], [7.708, 4.212, 23.7], [7.709, 7.02, 23.64], [4.208, 1.772, 23.646], [9.516, 9.628, 19.488], [2.456, 4.531, 21.881], [3.992, 3.886, 17.891], [4.168, 0.34, 20.021], [9.457, 4.526, 21.877], [5.957, 3.061, 23.273], [9.457, 8.311, 23.271], [9.086, 3.049, 18.31], [0.706, 7.02, 23.644], [4.208, 0.399, 22.174], [2.451, 7.057, 21.686], [2.445, 6.292, 18.253], [0.707, 1.771, 23.645], [4.005, 0.961, 16.064], [7.697, 6.631, 18.026], [2.411, 4.258, 19.316], [2.458, 1.809, 21.691], [9.658, 4.091, 15.922], [9.598, 4.535, 19.639], [2.456, 3.063, 23.274], [0.904, 5.719, 20.071], [0.99, 1.72, 16.241], [3.007, 2.593, 16.591], [5.958, 4.529, 21.881], [5.957, 7.054, 21.688], [5.729, 4.439, 19.034], [5.664, 6.615, 18.375], [2.443, 1.792, 18.457], [7.674, 5.264, 19.938], [7.708, 0.396, 22.172], [0.706, 5.648, 22.17], [0.66, 3.26, 19.907], [5.957, 10.16, 17.715], [7.707, 1.77, 23.642], [0.708, 0.399, 22.173], [7.786, 6.929, 16.087], [7.709, 5.646, 22.17], [9.46, 7.054, 21.688], [5.956, 8.312, 23.27], [2.458, 9.783, 21.882], [1.35, 3.942, 17.556], [7.374, 2.75, 15.581], [9.836, 0.207, 17.781], [6.34, 0.805, 14.404], [9.037, 7.445, 13.744], [0.098, 9.775, 12.111], [1.917, 7.267, 19.853], [2.142, 3.724, 14.987], [9.906, 8.478, 15.977], [0.049, 3.224, 14.236], [8.172, 3.564, 16.816], [9.515, 5.945, 12.981], [1.164, 9.821, 14.019], [0.357, 5.32, 13.938], [7.024, 4.69, 17.482], [2.522, 7.657, 13.79], [0.573, 5.634, 16.482], [4.538, 3.356, 14.922], [3.161, 3.327, 12.603], [6.124, 2.669, 14.438]]}, "structure_after_r2SCAN": {"cell_angstrom": [10.5, 10.5, 29.0], "elements": "Si O Si O O O O O O Si O O O O Si Si O Si O Si O O O O Si O Si Si O O Si O O Si Si Si O O O Si O Si O O O Si Si Si Si O O O O O O O O O O O Si Si O O Si O O Si O O O O Hf O O O O O O O O O O O Hf Hf Hf O Hf O O O O O Hf Hf O O Hf O Hf O O O Hf O O O O Hf Hf O O Hf O O O O Hf Hf O O Hf Hf O O Hf O O Hf O O O Hf Hf O O O Hf O Hf O Hf O O O O O O Bi Al O O Bi Al Al O O O Bi Bi O O Al", "tags": "11101010110010101110000110000110000010011010110111100110111000100001110011112122211211121222111221212222121122212221211121121112211112211221222211111111111111111111", "positions_angstrom": [[4.016, 9.904, 11.609], [0.166, 0.79, 10.49], [8.412, 8.069, 15.043], [9.895, 1.526, 6.228], [3.492, 5.809, 13.668], [2.95, 8.216, 5.506], [1.738, 9.845, 17.117], [3.954, 6.67, 8.931], [8.357, 4.656, 12.857], [7.676, 0.241, 14.16], [7.539, 0.433, 5.46], [5.524, 9.154, 5.431], [1.415, 7.784, 11.817], [8.316, 4.594, 7.872], [7.11, 9.713, 11.393], [4.426, 3.384, 8.754], [5.606, 10.186, 11.564], [7.215, 4.685, 9.024], [1.927, 2.632, 10.384], [0.412, 2.685, 6.771], [1.203, 8.597, 7.417], [1.874, 0.763, 8.396], [1.94, 2.366, 6.355], [7.325, 6.269, 9.383], [6.691, 7.016, 10.647], [10.326, 4.081, 6.206], [7.068, 9.426, 5.901], [8.041, 10.284, 8.501], [0.317, 2.795, 8.4], [5.691, 8.077, 9.948], [3.262, 2.436, 11.248], [9.375, 7.399, 7.452], [2.1, 6.208, 7.0], [9.219, 7.242, 5.834], [4.06, 9.236, 6.161], [2.875, 1.327, 7.206], [7.266, 9.293, 14.855], [3.12, 4.274, 8.426], [8.546, 5.795, 5.509], [3.32, 4.236, 13.882], [3.989, 8.394, 15.759], [1.636, 7.568, 6.228], [7.533, 8.145, 11.477], [5.764, 4.244, 8.401], [7.453, 3.883, 10.419], [7.044, 4.38, 11.937], [8.265, 1.59, 6.337], [4.3, 8.231, 9.168], [0.653, 6.915, 10.636], [4.495, 2.908, 10.305], [7.719, 10.286, 10.038], [0.289, 7.352, 5.301], [3.415, 0.221, 6.162], [9.934, 6.126, 11.246], [3.478, 9.162, 10.24], [9.588, 9.929, 8.165], [6.27, 5.844, 11.691], [7.981, 10.463, 12.56], [9.074, 0.739, 14.716], [7.849, 1.303, 7.915], [10.303, 8.498, 8.215], [2.657, 5.803, 8.475], [1.555, 6.032, 9.64], [7.112, 9.356, 7.533], [8.732, 4.411, 6.328], [4.313, 8.902, 7.712], [8.168, 8.371, 5.3], [0.994, 1.7, 9.44], [3.812, 9.033, 12.96], [0.024, 8.158, 9.766], [4.19, 2.051, 7.851], [7.878, 3.098, 5.835], [5.001, 10.12, 15.61], [5.89, 2.623, 18.672], [0.372, 0.709, 19.733], [0.555, 8.733, 19.43], [0.441, 4.37, 23.446], [3.128, 8.53, 19.23], [3.943, 4.37, 23.447], [0.442, 9.619, 23.447], [9.194, 1.961, 21.437], [3.854, 5.283, 19.859], [8.035, 8.416, 18.596], [7.443, 9.618, 23.446], [0.1, 2.092, 18.102], [3.788, 7.652, 17.622], [5.765, 0.787, 19.144], [3.944, 9.618, 23.447], [0.256, 10.336, 15.795], [5.694, 9.936, 21.627], [5.691, 1.963, 21.438], [9.194, 9.935, 21.626], [7.588, 0.371, 19.802], [3.344, 0.876, 11.714], [2.111, 10.35, 19.031], [2.192, 8.468, 23.018], [3.94, 7.178, 23.384], [9.342, 5.922, 17.881], [9.194, 3.219, 23.02], [6.152, 3.314, 12.714], [3.943, 5.804, 21.917], [7.445, 4.369, 23.448], [7.445, 7.177, 23.387], [3.944, 1.929, 23.394], [9.255, 9.747, 19.267], [2.193, 4.688, 21.628], [3.739, 3.978, 17.701], [3.919, 0.49, 19.785], [9.194, 4.683, 21.624], [5.693, 3.218, 23.02], [9.194, 8.468, 23.018], [8.843, 3.181, 18.116], [0.443, 7.177, 23.391], [3.944, 0.556, 21.921], [2.187, 7.214, 21.433], [2.24, 6.462, 18.018], [0.444, 1.928, 23.393], [3.732, 1.042, 15.768], [7.429, 6.75, 17.834], [2.166, 4.39, 19.12], [2.195, 1.966, 21.439], [9.424, 4.269, 15.74], [9.351, 4.657, 19.437], [2.193, 3.22, 23.022], [0.661, 5.865, 19.819], [0.766, 1.863, 16.041], [2.795, 2.68, 16.404], [5.694, 4.686, 21.629], [5.694, 7.212, 21.435], [5.466, 4.528, 18.783], [5.39, 6.724, 18.123], [2.187, 1.891, 18.24], [7.415, 5.406, 19.695], [7.444, 0.554, 21.92], [0.443, 5.805, 21.917], [0.419, 3.395, 19.695], [5.535, 10.16, 17.462], [7.443, 1.927, 23.389], [0.445, 0.556, 21.92], [7.615, 6.981, 15.886], [7.445, 5.803, 21.918], [9.196, 7.211, 21.435], [5.693, 8.469, 23.017], [2.194, 9.94, 21.63], [1.112, 4.094, 17.356], [7.228, 2.772, 15.453], [9.612, 0.337, 17.576], [6.147, 0.88, 14.259], [8.939, 7.554, 13.613], [-0.036, 9.754, 12.022], [1.674, 7.409, 19.615], [2.011, 3.814, 14.818], [9.723, 8.585, 15.84], [-0.139, 3.337, 14.124], [7.957, 3.709, 16.634], [9.428, 6.042, 12.894], [0.989, 9.979, 13.878], [0.271, 5.443, 13.849], [6.756, 4.799, 17.25], [2.44, 7.682, 13.808], [0.334, 5.823, 16.334], [4.426, 3.485, 14.84], [3.128, 3.41, 12.511], [5.963, 2.737, 14.336]]}, "run_times": ["melt and quench of 2 cells with the learned potential PET-MAD, 64 runs (164 atoms): 3,528 to 5,524 s each on 4 vCPUs (AMD EPYC).", "r²SCAN relaxation, 128 runs (164 atoms): 132 to 892 s each on 16 vCPUs (AMD EPYC, Intel Xeon).", "HSE06 single point, 4 runs (164 atoms): 434 to 742 s each on 16 vCPUs (AMD EPYC, Intel Xeon)."]}